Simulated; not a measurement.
{"material": "amorphous Al₅₇Hf₄₃ oxynitride with 50% N", "nominal_atomic_percent": {"Al": 24.03, "Hf": 18.13, "N": 28.92, "O": 28.92}, "how_its_cells_were_made": "The learned potential PET-MAD-S 1.6 cooled 6 melts of about 100 atoms (starting temperature 4100 to 4500 K) at 90 to 290 K/ps, with its pressure corrected to DFT's, to 45% of their starting temperature, and then to 300 K in a few ps. VASP, in r²SCAN+rVV10 without spin, then relaxed each glass's atoms and volume at 0 K. Springs kept the hot anions from pairing. So fast a quench leaves more disorder than a real glass has, and the composition may really crystallise or unmix.", "cells": 6, "density": {"method": "The volume that VASP's r²SCAN+rVV10 gave after the learned potential's quench.", "known_error": "It was 4% from the measured density (root mean square) in 45 oxide glasses and dense films.", "g_per_cm3": 6.62}, "thermal_conductivity": {"method": "Calculated by the harmonic theory of Allen and Feldman, in r²SCAN+rVV10 without spin, by our plane-wave PAW DFT code. That relaxed each cell's atoms again at its volume, to 0.003 eV/Å, and found its force constants by perturbation theory, at 500 eV and Γ. They were interpolated to 4×4×4 wavevectors, with the long-ranged forces of the Born charges. A mode's diffusivity sums its couplings to the others by the heat flux, and we gave that sum's delta function a Gaussian's standard deviation of 1.3 to 1.4 meV, which is four spacings of the lower half of the modes. The modes have Bose–Einstein statistics, and the structure is frozen at every temperature. Anharmonicity, the long free paths of sound waves, any electrons' heat and a film's interfaces are left out.", "known_error": "It usually reads low, and it failed its check on films. For about 55 bulk oxide glasses at room temperature, it gave a median 0.8 of the measured value, and 0.65 to 1.1 for eight in ten. About a quarter of those were measured as diffusivities, which we multiplied by our own heat capacities. For 19 oxide and nitride films the median was 0.8 too, but that range was 0.5 to 1.6, and it predicted the changes between one laboratory's films no better than assuming none. In–Zn and In–Ga–Zn oxides read 0.45 to 0.75, and no oxide of Hf or Zr could be checked. Other temperatures are nearly unchecked, and the cold values can be much lower still, as Si₃N₄'s was at 100 K.", "numerical_tests": "In tests on three to fourteen oxide cells each, other k-points, a higher cutoff or HSE06 moved the value at 300 K by under 2%. Twice the atoms moved Al₂O₃'s by 2%, and SiO₂'s by −1 ± 8%. VASP's force constants, with our own sum, agreed within 3% in two cells.", "cautions": ["Some of these results are doubtful; see the notes after them."], "at_300_k_w_per_m_k": 0.824, "its_standard_error_over_the_cells": 0.009, "by_cell_at_300_k_w_per_m_k": {"1": 0.831, "2": 0.853, "3": 0.827, "4": 0.821, "5": 0.827, "6": 0.785}, "thermal_diffusivity_at_300_k_mm2_per_s": 0.344, "by_temperature_w_per_m_k": {"100 K": 0.341, "150 K": 0.507, "200 K": 0.642, "250 K": 0.746, "300 K": 0.824, "400 K": 0.926, "500 K": 0.986, "600 K": 1.02}, "notes_on_the_results": {"cautions": ["In cell 1, some interpolated modes away from Γ are imaginary, and are left out."]}}, "minimum_thermal_conductivity": {"method": "Cahill and Pohl's formula, for comparison, with the speeds of sound from Voigt's averages of VASP's r²SCAN+rVV10 elastic constants. For those a learned potential proposed how the ions follow a strain.", "known_error": "For about 75 oxides and nitrides, the value at 300 K was a median 1.0 times the measured one, and 0.7 to 1.6 for eight in ten. Such cells' Young's moduli average about a fifth under the measured ones, so the speeds are probably a tenth low.", "longitudinal_and_transverse_speeds_km_per_s": [5.94, 3.23], "at_300_k_w_per_m_k": 1.1, "at_high_temperature_w_per_m_k": 1.3}, "thermodynamics": {"method": "Our harmonic sums over the same r²SCAN+rVV10 modes of our DFT code, at constant volume.", "known_error": "They weren't checked against measurements. They leave out anharmonicity, expansion, the glass transition and the configurational entropy.", "heat_capacity_j_per_g_k": {"100 K": 0.13, "150 K": 0.205, "200 K": 0.269, "250 K": 0.322, "300 K": 0.362, "400 K": 0.417, "500 K": 0.449, "600 K": 0.47}, "vibrational_entropy_at_300_k_j_per_k_and_mole_of_atoms": 16.5, "zero_point_energy_mev_per_atom": 80.9}, "vibrations": {"method": "Our sums over the same harmonic r²SCAN+rVV10 modes and Allen–Feldman diffusivities of our DFT code, with the cells pooled. A participation ratio is 1 where all atoms share a mode's energy equally.", "known_error": "They weren't checked against measurements. In four cells of various glasses, VASP's wavenumbers agreed within about 5 cm⁻¹ (root mean square). So small a cell describes the lowest band poorly, and overstates a localised mode's participation ratio.", "columns": ["per cent of the modes", "their mean diffusivity in mm²/s", "per cent of the conductivity at 300 K", "their mean participation ratio at Γ", "per cent of the infrared intensity at Γ, by the Born charges of every cell"], "by_wavenumber_per_cm": {"0 to 100": [6.8, 0.562, 16.0, 0.15, 0.8], "100 to 200": [14.7, 0.326, 19.3, 0.23, 3.5], "200 to 300": [13.0, 0.356, 17.2, 0.37, 8.2], "300 to 400": [13.2, 0.359, 15.9, 0.39, 11.9], "400 to 500": [12.7, 0.34, 12.5, 0.36, 15.9], "500 to 600": [11.8, 0.274, 7.9, 0.32, 19.9], "600 to 700": [10.2, 0.262, 5.3, 0.29, 19.1], "700 to 800": [9.1, 0.263, 3.8, 0.24, 12.0], "800 to 900": [6.9, 0.213, 1.9, 0.16, 6.7], "900 to 1000": [1.5, 0.118, 0.2, 0.05, 1.5], "1000 to 1100": [0.1, 0.014, 0.0, 0.02, 0.2]}}, "dielectric_response": {"method": "Perturbation theory in r²SCAN+rVV10 by our DFT code, on a shifted 2×2×2 mesh, with the ions' part from the harmonic modes at Γ. One soft mode can dominate that part in a cell, so these are medians over every cell.", "known_error": "These weren't themselves checked against measurements. In 356 oxide cells both constants were a median 2% above those of a method in VASP, whose static constant erred by about 25% against measured oxides. That one was 1.6 to 1.8 times too high for five of nine films with much La or Zr, and only 0.4 to 0.6 of the four highest measured constants, those of Nb₂O₅, SrTa₂O₆, LaLuO₃ and a bismuth borate.", "electronic_dielectric_constant": 4.72, "static_dielectric_constant": 17.8, "mean_born_charges_e": {"Al": 2.83, "Hf": 4.54, "N": -2.82, "O": -2.36}}, "notes_on_the_results": {"remarks": ["1 of the 6 melts showed Bragg peaks at first, and ended amorphous only when cooled again, faster."]}, "run_times": ["r²SCAN+rVV10 relaxation, perturbation theory with a field and Allen–Feldman sums in our DFT code, 6 runs (97 to 102 atoms): 546 to 718 s each on 16 vCPUs (AMD EPYC)."]}